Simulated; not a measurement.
{"formula": "PbTe2", "space_group": "Pnnm", "property": "band gap under pressure", "method": {"name": "r²SCAN+rVV10, from cells of slightly less and more volume with the shape and atoms relaxed, at 0 K", "program": "dft", "known_error": "In our tests of r²SCAN on nine mostly stiff crystals without moments, the gap's dE/d ln V was on average 1.0 eV from the measured one and its dE/dP 7 meV per GPa, though a soft crystal's error per GPa can be many times that."}, "notes": ["The remaining notes are on the crystal's structure and ground state.", "Without spin–orbit coupling, the gap in r²SCAN+rVV10 of a compound of Pb, Bi or Po can be far wider than the real one, as it is in PbTe and Bi₂Te₃.", "With spin–orbit coupling a gap in r²SCAN+rVV10 is usually too narrow, so it needn't be nearer the real one than the gap without."], "caution": "Some of these results are doubtful; see the notes after them.", "values": {"gap_slope_with_pressure_meV_per_GPa": -228, "gap_slope_with_log_volume_eV": 6.57, "least_direct_gap_slope_with_log_volume_eV": 1.37, "hydrostatic_bulk_modulus_GPa": 28.7}, "structure": {"cell": {"a": 6.124, "b": 7.969, "c": 4.711}, "sites": [["Pb", "2a", 0, 0, 0], ["Te", "4g", 0.1666, 0.3838, 0]], "relaxed_in": "r²SCAN+rVV10", "starting_structure": "a calculated one from the Alexandria database"}, "ground_state": {"method": "r²SCAN+rVV10", "program": "dft", "energy_above_hull_meV_per_atom": 108, "band_gap_eV": 0.37, "band_gap_with_spin_orbit_eV": 0.0, "magnetic_order": "none"}, "notes_on_the_results": {"notes": ["With 1% less and more volume (steps of 0.01 in ln V), and the shape and atoms relaxed, the pressure changes by +0.29 and −0.28 GPa, which is a bulk modulus of 28.7 GPa. Each 1% of volume changes a by 0.41%, b by −0.01% and c by 0.60%.", "The r²SCAN+rVV10 gap changes by −66 meV when squeezed and by +65 meV when stretched, so dE/d ln V is 6.57 eV and dE/dP is −228.5 meV per GPa.", "The least direct gap changes by −13 meV when squeezed and by +14 meV when stretched, so its dE/d ln V is 1.37 eV and its dE/dP is −47.5 meV per GPa.", "In this method a strain lowers the structure's energy, so it is mechanically unstable, and these results are for it with its symmetry kept.", "Spin–orbit coupling closes the gap in r²SCAN+rVV10, so these values, which leave it out, may be far off.", "The remaining notes are on the crystal's structure and ground state.", "Another structure of this formula, one built by analogy with a form of PbSe₂, in space group I4/mcm, lies 58 meV per atom below the crystal."]}, "run_times": {"this_property": ["r²SCAN+rVV10 relaxation in a fixed cell, 8 runs (6 atoms, 168 k-points): from 4 s (1 step) to 16 s (3 steps) on 16 vCPUs, summing to 64 s.", "r²SCAN+rVV10 single point with band energies, 3 runs (6 atoms, bands at 44 k-points): from 14 s (96 k-points) to 16 s (90 k-points) on 4 vCPUs (Intel Xeon), summing to 44 s.", "Together these used 20 vCPU-minutes."]}}